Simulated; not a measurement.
{"formula": "TiTa2Fe8Al", "space_group": "P3m1", "property": "Bader charges", "method": {"name": "r²SCAN, with Bader's analysis of the density", "program": "our DFT code", "known_error": "In our tests on over 100 crystals, our DFT code's and VASP's mean charges of an element differed by 0.01 e in the median, and by about 0.3 e at most, in perchlorates, where our DFT code's match a calculation with all the electrons."}, "notes": ["A Bader charge is not an oxidation state: in a salt it's usually smaller, and in an alloy it also counts how the atoms share the space.", "Our own script averages the atoms' charges, and gives any maximum of the density on a bond between two like atoms of a non-metal or metalloid to those atoms.", "Electrons between the atoms, as in an electride, count as an atom's unless the density has a maximum there.", "The values leave out spin–orbit coupling.", "The remaining notes are on the crystal's structure and ground state.", "r²SCAN puts the magnetic metals Cr, Fe and Co too low in energy beside many of their compounds, so one that has been made can seem unstable, most of all where that element is among its competing phases.", "r²SCAN can give a metal moments that are too large, or that the real one lacks, and can choose the wrong order."], "values": {"mean_charges_e": {"Ti": 1.36, "Ta": 0.81, "Fe": -0.5, "Al": 1.06}, "mean_basin_volumes_Å3": {"Ti": 10.2, "Ta": 15.8, "Fe": 13.2, "Al": 10.0}}, "structure": {"cell": {"a": 4.82, "c": 7.826}, "sites": [["Ti", "1a", 0, 0, 0], ["Ta", "1a", 0, 0, 0.3818], ["Ta", "1b", "1/3", "2/3", 0.8737], ["Fe", "1c", "2/3", "1/3", 0.4403], ["Fe", "1c", "2/3", "1/3", 0.9417], ["Fe", "3d", 0.497, 0.503, 0.1899], ["Fe", "3d", 0.835, 0.165, 0.69], ["Al", "1b", "1/3", "2/3", 0.4998]], "relaxed_in": "r²SCAN", "starting_structure": "a calculated one, made by putting other elements into a structure from the Materials Project or the Crystallography Open Database and relaxing it with the learned potential PET-OMat"}, "ground_state": {"method": "r²SCAN", "program": "our DFT code", "energy_above_hull_meV_per_atom": 38, "magnetic_order": "ferrimagnetic"}, "run_times": {"this_property": ["Our DFT code, r²SCAN single point with Bader charges (12 atoms, 800 k-points, spin-polarised): 55 s on 16 vCPUs (AMD EPYC)."]}}